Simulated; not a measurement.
{"formula": "K2Sr3I8", "space_group": "C2/m", "property": "spin–orbit splittings at the band edges", "method": {"name": "r²SCAN with spin–orbit coupling", "program": "dft", "known_error": "In our tests on 11 semiconductors with no atom heavier than tellurium, r²SCAN's split-off energies were typically 5% under the measured ones (in Carrier and Wei, arXiv:cond-mat/0403409), while its gaps are usually too narrow, and its spin splittings have had only one test against measurement (Sakano et al., arXiv:1205.3005)."}, "notes": ["The bands, and so the gap, were made self-consistent with spin–orbit coupling, with no atom moved.", "The crystal has an inversion, which with time reversal keeps every level twofold, so no band's spins are split.", "Coordinates of k are in the reciprocal axes of the conventional cell.", "The remaining notes are on the crystal's structure and ground state.", "The gap of a halide in r²SCAN+rVV10 is typically 25 to 35% too narrow, by our tests.", "With spin–orbit coupling a gap in r²SCAN+rVV10 is usually too narrow, so it needn't be nearer the real one than the gap without."], "values": {"r²SCAN_gap_without_the_coupling_eV": 4.68, "r²SCAN_gap_with_the_coupling_eV": 4.43, "valence_top_at": "zone-boundary point k = (1, 0, 0)", "conduction_bottom_at": "Γ", "valence_spin_splitting_meV": 0, "valence_spin_splitting_coefficient_α_eV_Å": 0, "conduction_spin_splitting_meV": 0, "conduction_spin_splitting_coefficient_α_eV_Å": 0}, "structure": {"cell": {"a": 17.242, "b": 9.481, "c": 8.135, "beta": 108.51}, "sites": [["K", "4i", 0.2616, 0, 0.8404], ["Sr", "2a", 0, 0, 0], ["Sr", "4h", 0, 0.2603, 0.5], ["I", "4i", 0.1112, 0, 0.4121], ["I", "4i", 0.3802, 0, 0.5653], ["I", "8j", 0.1144, 0.2381, 0.9051]], "relaxed_in": "r²SCAN+rVV10", "starting_structure": "a calculated one from the Alexandria database"}, "ground_state": {"method": "r²SCAN+rVV10", "program": "dft", "energy_above_hull_meV_per_atom": 41, "magnetic_order": "none"}, "notes_on_the_results": {"notes": ["Without the coupling, neither edge is a threefold level that lies clear of the other bands, so no split-off energy is given."]}, "run_times": {"this_property": ["r²SCAN single point (13 atoms, 24 k-points): 26 s on 4 vCPUs (Intel Xeon).", "r²SCAN single point (13 atoms, 72 k-points): 6 s on 16 vCPUs (AMD EPYC).", "r²SCAN single point with band energies, 2 runs (13 atoms, 24 k-points): 21 s (bands at 31 k-points) and 24 s (bands at 60 k-points) on 16 vCPUs (Intel Xeon).", "r²SCAN single point with band energies (13 atoms, 24 k-points, bands at 15 k-points): 47 s on 4 vCPUs (Intel Xeon).", "r²SCAN+SOC single point with band energies (13 atoms, 24 k-points, with a search for the band edges over many further k-points): 46 s on 16 vCPUs (Intel Xeon).", "Together these used 31 vCPU-minutes."]}}